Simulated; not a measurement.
{"formula": "LiBaRu2O8", "space_group": "C2/m", "property": "relaxed structure and formation energy", "method": {"name": "r²SCAN", "program": "dft", "known_error": "On oxides and halides in our tests, it missed measured formation enthalpies by 0.07 eV per atom and volumes by 1% on average. Its competing phases and elements may have used any of our builds. Put on one zero, their energies agreed within 0.13 meV per atom in nine of ten, but about one magnetic run in fifty ended in another state."}, "notes": ["A learned potential took the relaxation's first steps, and DFT finished it. No distortion of lower symmetry was looked for, except any that an order of spins or orbitals brings, so the crystal may be unstable against one.", "The hull is built from a list of measured and predicted phases of these elements, in the same method. Most of those were relaxed by a learned potential and then loosely by DFT, which in a few left the potential's cell as it was.", "In our tests the cohesive energies of 22 transition metals missed by 0.4 eV per atom on average, and a compound carries its elements' errors in proportion.", "The states at the Fermi level are averaged over about 0.1 eV.", "A label such as O1 counts that element's sites, in the structure's order.", "The formation energy is relative to bcc Li, bcc Ba, hcp Ru and O₂ molecules.", "Our list of phases has no other structure of this formula, so none was compared.", "Without a U, r²SCAN can turn an insulating oxide or halide with moments into a metal.", "The calculation leaves out spin–orbit coupling, which is strong on Ru, and can change or remove the moments, and with them the order and any gap.", "r²SCAN can give a metal moments that are too large, or that the real one lacks, and can choose the wrong order."], "caution": "Some of these results are doubtful; see the notes after them.", "values": {"formation_energy_eV_per_atom": -1.46, "energy_above_hull_meV_per_atom": 83, "cohesive_energy_eV_per_atom": 4.7, "band_gap_eV": 0.0, "states_at_fermi_level_per_eV_per_atom": 0.32, "unenhanced_sommerfeld_coefficient_mJ_per_K2_per_mol_of_atoms": 0.76, "density_g_per_cm3": 4.22, "volume_Å3_per_atom": 15.55, "magnetic_order": "ferromagnetic", "kind_of_order_is_decided_in_this_method": false, "net_moment_μB_per_formula_unit": 3.0, "dimensions_of_bonding": 3, "is_polar": false, "nearest_neighbours_Å": {"Ru–O": 1.71, "Li–O": 2.02, "Ba–O": 2.7}, "neighbours": {"Li": "6 O (2 at 2.02 and 4 at 2.14 Å) [LiO₆ octahedron, angles 85 to 95°]", "Ba": "10 O (4 at 2.70, 2 at 2.78 and 4 at 3.32 Å)", "Ru": "4 O (1 at 1.71, 2 at 1.75 and 1 at 1.77 Å) [RuO₄ tetrahedron, angles 105 to 118°]", "O1": "1 Ru at 1.71 Å and 1 Li at 2.02 Å", "O2": "1 Ru at 1.77 Å and 3 Ba (1 at 2.78 and 2 at 3.32 Å)", "O3": "1 Ru at 1.75 Å, 1 Li at 2.14 Å and 1 Ba at 2.70 Å"}, "shortest_distances_of_other_pairs_Å": {"Li–Ru": 3.43, "Ba–Ru": 3.73, "Li–Ba": 3.87, "Ru–Ru": 3.95}, "lowest_mixture_of_other_formulas": [{"formula": "BaRu2O6", "space_group": "P-31m", "share_of_atoms": 0.577, "formation_energy_eV_per_atom": -1.666, "structure_is_by_analogy": true}, {"formula": "Li3RuO4", "space_group": "P2/c", "share_of_atoms": 0.205, "formation_energy_eV_per_atom": -1.808, "structure_is_from": "the Materials Project"}, {"formula": "O2", "space_group": "C2/m", "share_of_atoms": 0.122, "formation_energy_eV_per_atom": -0.028, "structure_is_from": "the Materials Project"}, {"formula": "LiBa3Ru2O9", "space_group": "Cmcm", "share_of_atoms": 0.096, "formation_energy_eV_per_atom": -2.154, "structure_is_from": "the Materials Project"}], "energy_above_that_mixture_meV_per_atom": 83}, "structure": {"cell": {"a": 8.373, "b": 5.793, "c": 7.743, "beta": 96.38}, "sites": [["Li", "2a", 0, 0, 0], ["Ba", "2c", 0, 0, 0.5], ["Ru", "4i", 0.3835, 0, 0.2086], ["O", "4i", 0.2425, 0, 0.0305], ["O", "4i", 0.314, 0, 0.4157], ["O", "8j", 0.0001, 0.2486, 0.7957]], "relaxed_in": "r²SCAN", "before_relaxation": {"source": "a calculated one from the Alexandria database", "space_group": "C2/m", "cell": {"a": 8.914, "b": 5.894, "c": 7.863, "beta": 93.86}, "sites": [["Li", "2a", 0, 0, 0], ["Ba", "2c", 0, 0, 0.5], ["Ru", "4i", 0.3714, 0, 0.2138], ["O", "4i", 0.2292, 0, 0.0508], ["O", "4i", 0.3013, 0, 0.4222], ["O", "8j", 0.0171, 0.2498, 0.7944]]}}, "notes_on_the_results": {"notes": ["Through its 6 O, Li shares edges with 2 Ba, and corners with 6 Ru. Through its 10 O, Ba shares edges with 2 Li, 6 Ba and 4 Ru, and corners with 2 Ru. Through its 4 O, Ru shares edges with 2 Ba, and corners with 3 Li and 1 Ba.", "The magnetic order is undecided, since the lowest states are too close to rank with confidence.", "Its Fermi level lies about 0.3 eV below a gap of about 0.3 eV, with 1 hole between them for every 12 atoms."]}, "run_times": {"relaxation_and_ground_state": ["The learned potential PET-MAD, first guess at the structure, which DFT may not use (12 atoms): 17 s on 4 vCPUs (AMD EPYC).", "r²SCAN single point, 2 runs (12 atoms): 11 s (144 k-points, light settings) and 12 s (48 k-points, spin-polarised) on 4 vCPUs (Intel Xeon).", "r²SCAN single point, 25 runs (spin-polarised): from 4 s (12 atoms, 192 k-points, light settings) to 37 s (24 atoms, 288 k-points) on 16 vCPUs, summing to 6.4 min.", "r²SCAN relaxation, 3 runs (spin-polarised): from 16 s (24 atoms, 98 k-points, 7 steps) to 36 s (12 atoms, 196 k-points, 7 steps) on 16 vCPUs, summing to 76 s.", "r²SCAN single point with band energies, 2 runs (12 atoms, 576 k-points, spin-polarised): 27 s (bands at 29 k-points) and 46 s (bands at 327 k-points) on 16 vCPUs (Intel Xeon).", "Together these used 2.4 vCPU-hours."]}}